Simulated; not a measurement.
{"formula": "ZrTaVO6", "space_group": "P4_2nm", "property": "relaxed structure and formation energy", "method": {"name": "r²SCAN+U (U = 1 eV on V)", "program": "dft", "known_error": "On oxides and halides with a U in our tests, it missed measured formation enthalpies by 0.03 eV per atom and volumes by 1% on average. Its competing phases and elements may have used any of our builds. Put on one zero, their energies agreed within 0.13 meV per atom in nine of ten, but about one magnetic run in fifty ended in another state."}, "notes": ["A learned potential took the relaxation's first steps, and DFT finished it. No distortion of lower symmetry was looked for, except any that an order of spins or orbitals brings, so the crystal may be unstable against one.", "The values with spin–orbit coupling rest on a further run, with no atom moved and the spins started along c. All the others leave it out.", "The hull is built from a list of measured and predicted phases of these elements, in the same method. Most of those were relaxed by a learned potential and then loosely by DFT, which in a few left the potential's cell as it was.", "The energies of the metals with a U, and of O₂, F₂ and Cl₂, each have a shift that is fitted to measured formation enthalpies.", "A label such as O1 counts that element's sites, in the structure's order.", "Our list of phases has no other structure of this formula, so none was compared.", "Its gap is called direct or indirect in the zone of the magnetic cell, which is twice as large as the crystal's primitive cell and folds its bands.", "In our tests on oxides, the gap in r²SCAN with a U missed measured ones by 0.5 eV on average, and was about as often too wide as too narrow.", "r²SCAN+U can choose the wrong magnetic order, or give one to a crystal that really has none."], "caution": "Some of these results are doubtful; see the notes after them.", "values": {"formation_energy_eV_per_atom": -3.218, "energy_above_hull_meV_per_atom": 35, "band_gap_eV": 1.51, "gap_is_direct": true, "least_direct_gap_eV": 1.51, "density_g_per_cm3": 6.61, "volume_Å3_per_atom": 11.69, "magnetic_order": "antiferromagnetic", "kind_of_order_is_decided_in_this_method": false, "net_moment_μB_per_formula_unit": 0.0, "formation_energy_with_spin_orbit_eV_per_atom": -3.217, "band_gap_with_spin_orbit_eV": 1.5, "dimensions_of_bonding": 3, "is_polar": true, "nearest_neighbours_Å": {"Ta–O": 1.99, "V–O": 2.03, "Zr–O": 2.08}, "neighbours": {"Zr": "6 O (4 at 2.08 and 2 at 2.13 Å) [ZrO₆ octahedron, angles 77 to 100°]", "Ta": "6 O at 1.99 Å [TaO₆ octahedron, angles 80 to 98°]", "V": "6 O (2 at 2.03 and 4 at 2.04 Å) [VO₆ octahedron, angles 77 to 99°]", "O1": "1 Ta at 1.99 Å, 1 V at 2.04 Å and 1 Zr at 2.08 Å", "O2": "1 Ta at 1.99 Å, 1 V at 2.03 Å and 1 Zr at 2.13 Å", "O3": "1 Ta at 1.99 Å, 1 V at 2.04 Å and 1 Zr at 2.08 Å"}, "shortest_distances_of_other_pairs_Å": {"Zr–V": 3.09, "Ta–V": 3.12, "Zr–Ta": 3.15}, "lowest_mixture_of_other_formulas": [{"formula": "TaVO4", "space_group": "I4_1md", "share_of_atoms": 0.667, "formation_energy_eV_per_atom": -2.959, "structure_is_from": "the Materials Project"}, {"formula": "ZrO2", "space_group": "P2_1/c", "share_of_atoms": 0.333, "formation_energy_eV_per_atom": -3.841, "structure_is_from": "the Materials Project"}], "energy_above_that_mixture_meV_per_atom": 35}, "structure": {"cell": {"a": 4.743, "c": 9.355}, "sites": [["Zr", "2a", 0, 0, 0], ["Ta", "2a", 0, 0, 0.3367], ["V", "2a", 0, 0, 0.67], ["O", "4c", 0.1898, 0.1898, 0.4998], ["O", "4c", 0.1983, 0.1983, 0.1783], ["O", "4c", 0.2034, 0.2034, 0.8324]], "relaxed_in": "r²SCAN+U (U = 1 eV on V)", "before_relaxation": {"source": "a calculated one from the Alexandria database", "space_group": "P4_2nm", "cell": {"a": 4.809, "c": 9.449}, "sites": [["Zr", "2a", 0, 0, 0], ["Ta", "2a", 0, 0, 0.3367], ["V", "2a", 0, 0, 0.6701], ["O", "4c", 0.1897, 0.1897, 0.499], ["O", "4c", 0.1972, 0.1972, 0.1789], ["O", "4c", 0.2043, 0.2043, 0.8333]]}}, "notes_on_the_results": {"notes": ["The lowest orders that were compared lie within 1 meV per magnetic atom of each other, so in this method the crystal would order only below about 10 K, if at all, unless other pairs of spins couple more strongly.", "Through its 6 O, Zr shares edges with 1 Ta and 1 V, and corners with 4 Ta and 4 V. Through its 6 O, Ta shares edges with 1 Zr and 1 V, and corners with 4 Zr and 4 V. Through its 6 O, V shares edges with 1 Zr and 1 Ta, and corners with 4 Zr and 4 Ta.", "The formation energy is relative to ω-Zr (not its usual form), bcc Ta, V's fitted energy and O₂'s fitted energy.", "The magnetic order is undecided, since the lowest states are too close to rank with confidence.", "The gap depends on the order: in r²SCAN+U and on the same k-points, another state, with a net moment of 2.0 μB per formula unit, has a gap that is 0.09 eV narrower.", "Occupations of the d shells' natural orbitals, out of 1 for each spin, with U = 1 eV on V: V, majority 0.98 × 2, 0.24 × 2, 0.13 and minority 0.21, 0.20, 0.09, 0.07, 0.06.", "The electrons with a U may settle in several states, and this is the lowest that a search found in this cell."]}, "run_times": {"relaxation_and_ground_state": ["The learned potential PET-OMat, first guess at the structure, which DFT may not use (18 atoms): 10 s on 4 vCPUs (AMD EPYC).", "r²SCAN+U single point, 11 runs: from 13 s (18 atoms, 75 k-points, light settings) to 42 s (36 atoms, 12 k-points, spin-polarised, light settings) on 4 vCPUs (AMD EPYC), summing to 4.8 min.", "r²SCAN+U single point, 5 runs (spin-polarised): from 16 s (18 atoms, 192 k-points) to 58 s (36 atoms, 96 k-points) on 16 vCPUs (AMD EPYC), summing to 2.3 min.", "r²SCAN+U search for the lowest filling of the orbitals, 2 runs (spin-polarised, light settings): 60 s (36 atoms, 12 k-points) and 1.7 min (18 atoms, 18 k-points) on 4 vCPUs (AMD EPYC).", "r²SCAN+U relaxation (18 atoms, 75 k-points, spin-polarised, 6 steps): 16 s on 16 vCPUs (AMD EPYC).", "r²SCAN+U single point with band energies, 4 runs (36 atoms, spin-polarised): from 31 s (24 k-points, bands at 12 k-points) to 2.2 min (96 k-points, bands at 74 k-points) on 16 vCPUs (AMD EPYC), summing to 5.8 min.", "r²SCAN+U+SOC single point with band energies (36 atoms, 24 k-points, bands at 12 k-points): 6.4 min on 16 vCPUs (AMD EPYC).", "Together these used 4.4 vCPU-hours."]}}